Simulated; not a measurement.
{"formula": "Rb2SiS3", "space_group": "C2/m", "property": "Seebeck coefficient against doping and temperature", "of": {"carriers": "electrons"}, "method": {"name": "Boltzmann equation at a constant relaxation time, on r²SCAN's bands with spin–orbit coupling and without rVV10", "program": "The DFT code and BoltzTraP2 26.3.1", "known_error": "In our only tests with gaps over 1 eV in r²SCAN, on three oxides and TiCoSb, whose gaps reach 2.2 eV, it fell short of all 14 measured coefficients, typically by a third."}, "notes": ["BoltzTraP2 interpolated the bands from 113 k-points that symmetry leaves distinct, and misses further points near the edges by about 1 meV.", "Each mass is that of one parabolic band with as many electrons and the same conductivity or Seebeck coefficient.", "The values without an axis are for grains of all orientations side by side. In so low a symmetry the axes are the conductivity's principal ones, which are found anew at each doping and temperature.", "While one sign of carrier conducts, the coefficient depends on how the relaxation time changes with energy, and not on its length. The second set of values has scattering in proportion to the density of states, which in doped crystals missed measurements by more, nearly always falling short, and sometimes had the wrong sign.", "The highest power factor is sought among the dopings of 10¹⁷ to 10²¹ per cm³ that give the coefficient the carriers' own sign, and leave the Fermi level within 0.5 eV of the gap.", "Doping only moves the Fermi level in the static crystal's bands, which is crude at 10²¹ per cm³. Phonon drag and polarons are left out, and whether the crystal can be so doped or so heated isn't calculated.", "The remaining notes are on the crystal's structure and ground state.", "The gap in r²SCAN+rVV10 is typically 20 to 30% too narrow, by our tests."], "values": {"net_doping_per_cm3": [1e+18, 1e+19, 1e+20, 1e+21], "seebeck_coefficient_microvolt_per_K": {"300 K": [-511, -315, -136, -34], "600 K": [-601, -403, -213, -62], "900 K": [-650, -452, -258, -83]}, "seebeck_coefficient_with_scattering_by_density_of_states_microvolt_per_K": {"300 K": [-460, -266, -96, -17], "600 K": [-546, -349, -160, -30], "900 K": [-596, -398, -205, -49]}, "seebeck_coefficient_by_axis_microvolt_per_K": {"best conducting": {"300 K": [-507, -311, -132, -44], "600 K": [-594, -396, -205, -80], "900 K": [-670, -472, -278, -106]}, "second": {"300 K": [-515, -319, -141, -28], "600 K": [-613, -416, -226, -46], "900 K": [-638, -440, -244, -59]}, "third": {"300 K": [-512, -316, -133, 4], "600 K": [-585, -387, -192, -10], "900 K": [-620, -422, -224, -34]}}, "conductivity_over_relaxation_time_1e18_per_ohm_m_s": {"300 K": [0.028, 0.28, 2.7, 20], "600 K": [0.026, 0.26, 2.5, 19], "900 K": [0.023, 0.23, 2.3, 18]}, "conductivity_over_relaxation_time_by_axis_1e18_per_ohm_m_s": {"best conducting": {"300 K": [0.041, 0.4, 3.9, 31], "600 K": [0.036, 0.36, 3.4, 30], "900 K": [0.032, 0.32, 3.2, 29]}, "second": {"300 K": [0.033, 0.33, 3.3, 26], "600 K": [0.033, 0.33, 3.3, 23], "900 K": [0.031, 0.31, 3.0, 20]}, "third": {"300 K": [0.0098, 0.098, 0.97, 4.1], "600 K": [0.0087, 0.086, 0.82, 3.8], "900 K": [0.007, 0.07, 0.65, 3.3]}}, "fermi_level_above_the_conduction_band_bottom_eV": {"300 K": [-0.09, -0.03, 0.06, 0.27], "600 K": [-0.23, -0.11, 0.02, 0.26], "900 K": [-0.4, -0.23, -0.03, 0.24]}, "conductivity_mass_in_electron_masses": {"300 K": [1.0, 1.0, 1.0, 1.4], "600 K": [1.1, 1.1, 1.1, 1.5], "900 K": [1.2, 1.2, 1.3, 1.6]}, "seebeck_mass_in_electron_masses": {"300 K": [1.1, 1.1, 1.1, 1.1], "600 K": [1.2, 1.2, 1.2, 1.0], "900 K": [1.1, 1.1, 1.1, 0.97]}, "highest_power_factor_over_relaxation_time_1e10_W_per_m_K2_s": {"300 K": 5.0, "600 K": 13, "900 K": 19}, "doping_at_that_power_factor_per_cm3": {"300 K": 1e+20, "600 K": 2e+20, "900 K": 3e+20}, "seebeck_coefficient_at_that_power_factor_microvolt_per_K": {"300 K": -139, "600 K": -150, "900 K": -166}, "gap_of_these_bands_eV": 3.25}, "structure": {"cell": {"a": 13.145, "b": 6.821, "c": 9.48, "beta": 124.97}, "sites": [["Rb", "4i", 0.0809, 0, 0.3615], ["Rb", "4i", 0.303, 0, 0.1868], ["Si", "4i", 0.3844, 0, 0.8207], ["S", "4g", 0, 0.2627, 0], ["S", "4i", 0.2106, 0, 0.7773], ["S", "4i", 0.389, 0, 0.6059]], "relaxed_in": "r²SCAN+rVV10", "starting_structure": "a measured one from the Crystallography Open Database"}, "ground_state": {"method": "r²SCAN+rVV10", "program": "dft", "energy_above_hull_meV_per_atom": 0, "magnetic_order": "none"}, "notes_on_the_results": {"notes": ["The bands have a gap of 3.25 eV, against a gap of 3.25 eV without spin–orbit coupling.", "Within 0.3 eV of their bottom, the conduction bands have minima at the zone-boundary point k = (1, 0, −0.5) (one valley). Here k is in the reciprocal axes of the conventional cell. Valleys with a barrier of under 15 meV between them count as one."]}, "run_times": {"this_property": ["r²SCAN single point, 2 runs (12 atoms): 17 s (36 k-points) and 31 s (120 k-points) on 4 vCPUs (Intel Xeon).", "r²SCAN single point with band energies, 2 runs (12 atoms, 36 k-points): 11 s (bands at 11 k-points) and 15 s (bands at 69 k-points) on 16 vCPUs (Intel Xeon).", "r²SCAN+SOC single point with band energies, 3 runs (12 atoms, 36 k-points): from 9 s (bands at 5 k-points) to 32 s (bands at 103 k-points) on 16 vCPUs (AMD EPYC), summing to 56 s.", "BoltzTraP2, band interpolation and Boltzmann transport (12 atoms, 11 bands, 113 irreducible k-points): 4 s on 4 vCPUs (AMD EPYC).", "BoltzTraP2, band interpolation and search for valleys (12 atoms, 11 bands, 113 irreducible k-points): 3 s on 4 vCPUs (AMD EPYC).", "Together these used 26 vCPU-minutes."]}}